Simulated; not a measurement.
{"formula": "La2Ni2In3", "space_group": "C2/m", "property": "orbital make-up of the electronic states", "method": {"name": "r²SCAN, with Löwdin's projections of the states", "program": "our DFT code", "known_error": "In our tests on 61 crystals, our DFT code and VASP agreed within 0.05 eV on a centre and 1 point on a share nine times in ten, but another choice of orbitals often changes a share by 10 to 60% of itself, and typically moves a centre by 0.1 eV, or by 0.3 for an early metal's d and 0.7 for a metal's p."}, "notes": ["Our DFT code projects the states on free atoms' orbitals, made orthogonal by Löwdin's method, and our own script averages over energy, so counts and shares are approximate.", "A shell's centre is the mean energy of the middle 80% of its filled states, over all its element's atoms, and its marks are the means around their 10% and 90% points. Its count includes its share of the bonds, so a formally empty shell has one too.", "Energies are from the Fermi level, and states are counted down to −12 eV, or −17 for La 5d, In 5s and In 5p. A shell may have gaps between its marks, so its centre is a mean and needn't be a level. Weight in a distant band can pull a mark far out, and the centre too.", "Densities of states are of both spins, and are converged to about 5%, except beside narrow peaks and in dips. Those at the Fermi level are averaged over about 0.1 eV, so beside a steep edge they take in its tail.", "The rest of the states lies in shells that aren't named, such as most elements' outer s, or in no orbital, as between the atoms. Most metals' empty p shells aren't projected on, so their neighbours' counts and shares take in part of that weight.", "The d shell of La is wide enough to take in part of the neighbours' states, so its weight in the filled states and at the Fermi level can be too high.", "The f shell of La is empty in the free atom, so its count is mixed in from other states, and its weight in the filled states and at the Fermi level depends much on the projection.", "These states are calculated without spin–orbit coupling, which would split In 5p."], "structure": {"cell": {"a": 10.734, "b": 4.374, "c": 7.507, "beta": 116.44}, "sites": [["La", "4i", 0.3577, 0, 0.2103], ["Ni", "4i", 0.3601, 0, 0.7954], ["In", "2a", 0, 0, 0], ["In", "4i", 0.1379, 0, 0.4443]], "relaxed_in": "r²SCAN", "starting_structure": "a calculated one from the Alexandria database"}, "values": {"filled_shells": {"La 5d": {"electrons_per_atom": 2.3, "centre_eV": -1.98, "lower_mark_eV": -5.7, "upper_mark_eV": -0.3}, "La 4f": {"electrons_per_atom": 0.2, "centre_eV": -1.34, "lower_mark_eV": -3.3, "upper_mark_eV": -0.2}, "Ni 3d": {"electrons_per_atom": 8.9, "centre_eV": -1.67, "lower_mark_eV": -2.4, "upper_mark_eV": -1.0}, "In 5s": {"electrons_per_atom": 1.1, "centre_eV": -5.89, "lower_mark_eV": -8.0, "upper_mark_eV": -2.3}, "In 5p": {"electrons_per_atom": 2.1, "centre_eV": -2.64, "lower_mark_eV": -6.2, "upper_mark_eV": -0.5}}, "states_at_the_fermi_level_per_eV_per_atom": 0.7, "mean_states_per_eV_per_atom_in_ranges_from_the_fermi_level": {"−1.5 to 0 eV": 0.99, "−0.3 to 0 eV": 0.68, "0 to 0.3 eV": 0.71, "0 to 1.5 eV": 0.66}, "shares_at_the_fermi_level_percent": {"La 5d": 40, "In 5p": 25, "Ni 3d": 20, "La 4f": 4, "In 5s": 3, "the rest": 8}, "states_at_the_fermi_level_per_eV_per_atom_of_its_element": {"La 5d": 0.97, "La 4f": 0.098, "Ni 3d": 0.48, "In 5s": 0.043, "In 5p": 0.41}}, "ground_state": {"method": "r²SCAN", "program": "our DFT code", "energy_above_hull_meV_per_atom": 74, "magnetic_order": "none"}, "notes_on_the_results": {"notes": ["Within 1.5 eV of the Fermi level the density of states, per eV and atom and averaged over about 0.1 eV, is highest (2.82) at the lower end of that range. Within 1.5 eV of the Fermi level it is lowest (0.50) at +0.55 eV."]}, "run_times": {"this_property": ["Our DFT code, r²SCAN single point with density of states (7 atoms, 10×10×10 k-mesh, 18×18×18 k-mesh for the density of states): 81 s on 16 vCPUs (AMD EPYC)."]}}